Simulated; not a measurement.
{"subject": "A step of wet etching: the Zn–Te bond of Zn(OH)(H₂O)₂–TeH, attacked in water by H₃PO₄, with 3 further water molecules", "context": "The cluster is a free molecule that stands for one site of ZnTe, with no lattice to hold it. A metal starts with at most four neighbours here, fewer than it has in many solids, and so may react far more easily than its film. Its levels include its uptake of water, which is taken to be fast, so they aren't like for like with a nonmetal's. It can take up only the case's own few waters, which it shares with any second metal, so it may still have too few. The etchant is met in hot phosphoric acid. Clusters and etchants are crossed systematically, so this needn't be a workable etch, and one step's rate isn't a film's etch rate.", "cluster_smiles": "[OH][Zn:1](<-[OH2])(<-[OH2])[TeH:2]", "etchant_smiles": "[OH:3]P(O)(O)=O", "numbered_atoms": "1 is the centre, 2 leaves it, and 3 or an atom like it attacks. Protons on N, O, S and halogens are free to move, so the names are of the starting forms.", "total_charge": 0, "method": {"search": "A learned potential (OrbMol-v2), with a correction for the solvent that we fitted to DFT, searched at random for the complexes, intermediates and saddles, with protons passing directly or by way of the other molecules. It kept only paths on which the named etchant breaks the named bond, though a water may bind the centre too, and which leave the cluster's other bonds whole. So an attack by another of the molecules, on another bond or on a capping group may be faster. Most of that search ran on a quicker network that we taught to copy the potential, which then refined the lowest. A second search tried more of the waters on each metal, and other ways of sharing them and their protons, at the minima and saddles of the likelier paths, and a third did so again at those that then seemed to decide the barrier. DFT converged those that seemed clearly lower, and ωB97M-V chose among them. B3LYP-D4 binds each of a metal's ligands about 10 kJ/mol more weakly than ωB97M-V. That, and its liking for H₃O⁺, were then allowed for in choosing those forms, the paths and the side wells. All structures are closed shells, so no path by way of radicals, or of the solid's own electrons and holes, was searched.", "structures_and_vibrations": "B3LYP-D4 in PySCF, in a C-PCM continuum of water with SMD's radii (but at least 2 Å for metals), then converged the lowest candidates, followed each saddle downhill to both its ends by relaxations in short steps, and gave the vibrations, by differences of its forces. Its basis is def2-SVP on H to F, and def2-TZVP on heavier atoms without the main groups' f functions, with diffuse functions on N, chalcogens and halogens. Every structure, vibration and energy here is from DFT or beyond. ", "energies": "Final energies are single points by PySCF, in the def2-TZVPD basis with density fitting, in SMD's continuum of water at 25 °C, with SMD18's radii for Br and I and at least 2 Å for each metal. Elements past Kr have def2's scalar-relativistic core potentials, and there is no other relativity, no spin–orbit coupling and no counterpoise correction. The second continuum is C-PCM, with 1.2 times the van der Waals radii (1.32 Å for H, and at least 2.4 Å for metals) and no surface tensions. The values in a vacuum are on the same structures. There most ions with two or more negative charges don't bind their last electrons, which only the basis holds in. CCSD(T) is a composite estimate of its basis limit in a vacuum, with ωB97M-V's solvation energy added: Hartree–Fock in quadruple zeta, MP2's correlation extrapolated from triple and quadruple zeta (both by PySCF), and Psi4's DLPNO-CCSD(T) less its local MP2 in triple zeta, with its normal cut-offs, but for a tight one on pairs and looser ones on triples. The bases are jun-cc-pV(n+d)Z for H, B to F and Al to Cl, cc-pwCVnZ for the d block, and aug-cc-pwCVnZ less its highest diffuse shell for the heavier p block, with core potentials from Cu on. The d block's outer cores and the heavier p block's d shells are correlated, and other cores are frozen. On 14 small reactions of ours, the local approximation was 0.014 eV (0.6% of their mean size) from canonical CCSD(T) on average, and at most 0.04 eV (3%), and bound every complex a little too weakly.", "charges_and_bond_orders": "Charges, Wiberg's bond orders (both in intrinsic atomic orbitals) and frontier levels are ωB97M-V's in SMD. Atoms are numbered by their lines in that point's own structure, and angles are in degrees.", "free_energies": "A free energy adds to each method's energy the zero-point and thermal terms of a rigid rotor and harmonic oscillator, with Grimme's free-rotor entropy for soft modes, at 1 mol/L. Each state is the lowest arrangement that was found for it, with no symmetry number or entropy of conformers, so values are for one bond. Changes of conformer and of hydrogen bonds, the moves of protons away from an intermediate's centre or within the reactants' and products' complexes, and a metal's uptake of water are all taken to be fast.", "barriers_and_rates": "The barrier is the largest rise in free energy along the path, from the separate reactants, their complex, or any intermediate that is reached before that rise's top. B3LYP-D4, with estimated thermal terms, judges which minima off the path are so reached. But where such a minimum seemed deep enough to raise the barrier, and its way in lay within about 30 kJ/mol of that top, ωB97M-V at 25 °C settles it for all methods. Every method's barrier is along the path that is lowest by ωB97M-V, which needn't be its own lowest. Rates are Eyring's, with no tunnelling or recrossing. The continuum is that of pure water at 25 °C at every temperature, which is a rough stand-in for a hot or concentrated bath, and its own entropy is counted in the energy. Bringing molecules together costs a gas's entropy here, so a barrier from the separate reactants probably grows too fast with temperature, by roughly 15 kJ/mol in 100 K, and these rates give no reliable activation energy."}, "known_errors": "These calculations missed their check against measurements, in every method. On 31 measured rates of molecules in water, ωB97M-V's barriers are 13 kJ/mol (17%) off on average, which is over a hundredfold in rate. It orders 49 of 53 clearly different pairs of molecules' rates rightly, but its differences are about as far off as the measured ones are large. Against 19 etch rates of Si, Ge and their compounds, each taken as one site's barrier, it's 27 kJ/mol (30%) off, and orders only 16 of 21 clear pairs rightly, so it doesn't predict selectivities. Its 22 activation energies are 30 kJ/mol (51%) too low on average. No molecule tested an oxidation, fluoride's attack on Si, or any bond of Si or Ge but Si–O, and nothing tested HfO₂, ZrO₂, a low-k film or any III–V compound but AlN. For metals, ωB97M-V's barriers are 15 kJ/mol (29%) too low on average for eight exchanges on dissolved Al and Ga. Against nine etch rates of metals' oxides they are 44 (54%) too low, and order only 8 of 14 clear pairs rightly. In our own tests, three new searches in place of the one, with an earlier and less thorough way of following them up, moved 102 barriers by 4 kJ/mol (6%) on average, 13 of them by over 10, and by at most 26. Converging and vibrating the structures again in a triple-zeta basis on every atom moved 21 smaller cases' barriers by 1.2 kJ/mol (1.4%) on average, and by at most 4. The forces leave out the grid's response. Adding it, on a finer grid, moved 34 structures' free energies by 0.3 kJ/mol on average (0.4% of a typical barrier), and by at most 3.", "separate_reactants": {"about": "The zero of every level is the cluster alone at 1 mol/L, and the etchant together with its waters at 1 mol/L, each in the continuum. Its metal has taken up no more water there, so the other levels include any that it then binds.", "cluster": {"centre": "Zn2", "centre's_charge": 1.42, "centre's_neighbours": [{"atoms": "Zn2–Te5", "group": "TeH, which leaves", "length_ang": 2.582, "bond_order": 0.44, "charge": -0.66}, {"atoms": "Zn2–O1", "group": "OH", "length_ang": 1.909, "bond_order": 0.22, "charge": -1.22, "hydrogen_bonds_accepted": 0, "angle_from_the_leaving_atom": 132}, {"atoms": "Zn2–O3", "group": "OH₂", "length_ang": 2.134, "bond_order": 0.09, "charge": -0.81, "hydrogen_bonds_accepted": 0, "angle_from_the_leaving_atom": 115}, {"atoms": "Zn2–O4", "group": "OH₂", "length_ang": 2.136, "bond_order": 0.09, "charge": -0.81, "hydrogen_bonds_accepted": 0, "angle_from_the_leaving_atom": 108}], "highest_filled_eV": -8.039, "lowest_empty_eV": 0.614, "imaginary_modes_counted_as_real_per_cm": ["36i", "18i"]}, "etchant_with_its_waters": {"molecules": "H₃PO₄ + 3 H₂O", "highest_filled_eV": -11.023, "imaginary_modes_counted_as_real_per_cm": ["14i"]}}, "mechanism": "binding first: the metal takes a new group, beside its waters or in place of one, and the bond breaks afterwards", "lowest_path_found": [{"point": "the reactants' complex", "molecules": "TeZnH₇O₃⁺ + H₂PO₄⁻ + 3 H₂O", "free_energy_at_25_C_kJ_per_mol": {"ωB97M-V": -38.2, "PBE0-D3(BJ)": -49.1, "r²SCAN-D4": -47.7, "LC-ωPBE-D3(BJ)": -39.3, "ωB97M-V in C-PCM": -47.8}, "energy_without_thermal_terms_by_ωB97M-V_kJ_per_mol": -123.4, "centre": "Zn2", "centre's_charge": 1.42, "centre's_neighbours": [{"atoms": "Zn2–Te5", "group": "TeH, which leaves", "length_ang": 2.564, "bond_order": 0.47, "charge": -0.65}, {"atoms": "Zn2–O1", "group": "OH₂", "length_ang": 2.047, "bond_order": 0.12, "charge": -0.85, "hydrogen_bonds_accepted": 0, "angle_from_the_leaving_atom": 121}, {"atoms": "Zn2–O3", "group": "OH₂", "length_ang": 2.058, "bond_order": 0.12, "charge": -0.84, "hydrogen_bonds_accepted": 0, "angle_from_the_leaving_atom": 119}, {"atoms": "Zn2–O4", "group": "OH₂", "length_ang": 2.043, "bond_order": 0.12, "charge": -0.86, "hydrogen_bonds_accepted": 0, "angle_from_the_leaving_atom": 116}]}, {"point": "saddle 1", "what": "Between the two ends of its descents, Zn2–O10 forms.", "unstable_mode_per_cm": "87i", "that_mode_mostly_changes": ["Zn2–O10"], "free_energy_at_25_C_kJ_per_mol": {"ωB97M-V": -18.0, "PBE0-D3(BJ)": -22.6, "r²SCAN-D4": -22.9, "LC-ωPBE-D3(BJ)": -14.2, "ωB97M-V in C-PCM": -27.0}, "energy_without_thermal_terms_by_ωB97M-V_kJ_per_mol": -106.8, "centre": "Zn2", "centre's_charge": 1.43, "centre's_neighbours": [{"atoms": "Zn2–Te5", "group": "TeH, which leaves", "length_ang": 2.576, "bond_order": 0.45, "charge": -0.6}, {"atoms": "Zn2–O1", "group": "OH₂", "length_ang": 2.072, "bond_order": 0.12, "charge": -0.84, "hydrogen_bonds_accepted": 0, "angle_from_the_leaving_atom": 123}, {"atoms": "Zn2–O3", "group": "OH₂", "length_ang": 2.149, "bond_order": 0.09, "charge": -0.83, "hydrogen_bonds_accepted": 0, "angle_from_the_leaving_atom": 115}, {"atoms": "Zn2–O4", "group": "OH₂", "length_ang": 2.066, "bond_order": 0.12, "charge": -0.83, "hydrogen_bonds_accepted": 0, "angle_from_the_leaving_atom": 118}, {"atoms": "Zn2–O10", "group": "O(P)", "length_ang": 2.565, "bond_order": 0.04, "charge": -1.11, "hydrogen_bonds_accepted": 1, "angle_from_the_leaving_atom": 96}]}, {"point": "intermediate 1", "what": "an intermediate with the bond whole, and a new group other than water on the metal", "molecules": "TeZnH₇PO₆ + 4 H₂O", "free_energy_at_25_C_kJ_per_mol": {"ωB97M-V": -54.5, "PBE0-D3(BJ)": -63.0, "r²SCAN-D4": -61.4, "LC-ωPBE-D3(BJ)": -55.9, "ωB97M-V in C-PCM": -62.0}, "energy_without_thermal_terms_by_ωB97M-V_kJ_per_mol": -134.8, "centre": "Zn2", "centre's_charge": 1.43, "centre's_neighbours": [{"atoms": "Zn2–Te5", "group": "TeH, which leaves", "length_ang": 2.573, "bond_order": 0.45, "charge": -0.66}, {"atoms": "Zn2–O1", "group": "OH₂", "length_ang": 2.067, "bond_order": 0.11, "charge": -0.84, "hydrogen_bonds_accepted": 0, "angle_from_the_leaving_atom": 116}, {"atoms": "Zn2–O3", "group": "OH₂", "length_ang": 2.051, "bond_order": 0.12, "charge": -0.84, "hydrogen_bonds_accepted": 0, "angle_from_the_leaving_atom": 120}, {"atoms": "Zn2–O10", "group": "O(P)", "length_ang": 1.988, "bond_order": 0.13, "charge": -1.12, "hydrogen_bonds_accepted": 1, "angle_from_the_leaving_atom": 114}], "imaginary_modes_counted_as_real_per_cm": ["7i"]}, {"point": "saddle 2", "what": "Between the two ends of its descents, Zn2–Te5 breaks.", "unstable_mode_per_cm": "42i", "that_mode_mostly_changes": ["Zn2–Te5"], "free_energy_at_25_C_kJ_per_mol": {"ωB97M-V": -9.7, "PBE0-D3(BJ)": -16.3, "r²SCAN-D4": -15.4, "LC-ωPBE-D3(BJ)": -10.9, "ωB97M-V in C-PCM": -10.9}, "energy_without_thermal_terms_by_ωB97M-V_kJ_per_mol": -88.7, "centre": "Zn2", "centre's_charge": 1.56, "centre's_neighbours": [{"atoms": "Zn2–Te5", "group": "TeH, which leaves", "length_ang": 3.563, "bond_order": 0.05, "charge": -0.72}, {"atoms": "Zn2–O1", "group": "OH₂", "length_ang": 2.029, "bond_order": 0.14, "charge": -0.85, "hydrogen_bonds_accepted": 0, "angle_from_the_leaving_atom": 173}, {"atoms": "Zn2–O3", "group": "OH₂", "length_ang": 2.018, "bond_order": 0.15, "charge": -0.84, "hydrogen_bonds_accepted": 0, "angle_from_the_leaving_atom": 83}, {"atoms": "Zn2–O4", "group": "OH₂", "length_ang": 2.021, "bond_order": 0.15, "charge": -0.81, "hydrogen_bonds_accepted": 0, "angle_from_the_leaving_atom": 70}, {"atoms": "Zn2–O8", "group": "O(P)", "length_ang": 1.945, "bond_order": 0.18, "charge": -1.14, "hydrogen_bonds_accepted": 0, "angle_from_the_leaving_atom": 80}]}, {"point": "the products' complex", "molecules": "ZnH₁₂PO₉⁺ + TeH⁻ + H₂O", "free_energy_at_25_C_kJ_per_mol": {"ωB97M-V": -26.8, "PBE0-D3(BJ)": -19.6, "r²SCAN-D4": -29.9, "LC-ωPBE-D3(BJ)": -18.3, "ωB97M-V in C-PCM": -35.3}, "energy_without_thermal_terms_by_ωB97M-V_kJ_per_mol": -100.3, "centre": "Zn2", "centre's_charge": 1.56, "centre's_neighbours": [{"atoms": "Zn2–Te5", "group": "TeH, which leaves", "length_ang": 4.516, "bond_order": 0, "charge": -0.73}, {"atoms": "Zn2–O1", "group": "OH₂", "length_ang": 2.143, "bond_order": 0.11, "charge": -0.82, "hydrogen_bonds_accepted": 0}, {"atoms": "Zn2–O3", "group": "OH₂", "length_ang": 2.121, "bond_order": 0.12, "charge": -0.83, "hydrogen_bonds_accepted": 0}, {"atoms": "Zn2–O4", "group": "OH₂", "length_ang": 2.133, "bond_order": 0.11, "charge": -0.81, "hydrogen_bonds_accepted": 0}, {"atoms": "Zn2–O8", "group": "O(P)", "length_ang": 2.063, "bond_order": 0.13, "charge": -1.13, "hydrogen_bonds_accepted": 0}, {"atoms": "Zn2–O11", "group": "OH₂", "length_ang": 2.157, "bond_order": 0.1, "charge": -0.8, "hydrogen_bonds_accepted": 0}, {"atoms": "Zn2–O12", "group": "OH₂", "length_ang": 2.16, "bond_order": 0.1, "charge": -0.8, "hydrogen_bonds_accepted": 0}]}], "barrier": {"at_25_C_kJ_per_mol": {"ωB97M-V": 44.8, "PBE0-D3(BJ)": 46.8, "r²SCAN-D4": 46.0, "LC-ωPBE-D3(BJ)": 45.0, "ωB97M-V in C-PCM": 51.2}, "range_over_the_methods_kJ_per_mol": 6.4, "that_range_as_percent_of_ωB97M-V's_barrier": 14, "by_ωB97M-V_it_runs": "from intermediate 1 to saddle 2", "its_parts_by_ωB97M-V_kJ_per_mol": {"energy_in_a_vacuum": 44.6, "the_continuum": 1.5, "zero_point_energy": -3.9, "thermal_enthalpy": -1.0, "minus_T_times_entropy": 3.7}, "the_same_rise_by_the_structures'_B3LYP-D4_kJ_per_mol": 56.9}, "rates": [{"celsius": 25, "barrier_by_ωB97M-V_kJ_per_mol": 44.8, "log10_of_the_rate_per_second_with_1_mol_per_L_of_etchant": {"ωB97M-V": 4.9, "PBE0-D3(BJ)": 4.6, "r²SCAN-D4": 4.7, "LC-ωPBE-D3(BJ)": 4.9, "ωB97M-V in C-PCM": 3.8}}, {"celsius": 80, "barrier_by_ωB97M-V_kJ_per_mol": 45.4, "log10_of_the_rate_per_second_with_1_mol_per_L_of_etchant": {"ωB97M-V": 6.2, "PBE0-D3(BJ)": 5.9, "r²SCAN-D4": 6.0, "LC-ωPBE-D3(BJ)": 6.1, "ωB97M-V in C-PCM": 5.2}}, {"celsius": 160, "barrier_by_ωB97M-V_kJ_per_mol": 46.2, "log10_of_the_rate_per_second_with_1_mol_per_L_of_etchant": {"ωB97M-V": 7.4, "PBE0-D3(BJ)": 7.1, "r²SCAN-D4": 7.2, "LC-ωPBE-D3(BJ)": 7.4, "ωB97M-V in C-PCM": 6.6}}], "ways_into_side_wells": [{"from": "the reactants' complex", "to": "an intermediate with the bond whole, and a new group other than water on the metal", "point": "saddle 3", "what": "Between the two ends of its descents, Zn2–O10 forms.", "unstable_mode_per_cm": "40i", "that_mode_mostly_changes": ["Zn2–O10"], "free_energy_at_25_C_kJ_per_mol": {"ωB97M-V": -3.6, "PBE0-D3(BJ)": 0.8, "r²SCAN-D4": -3.8, "LC-ωPBE-D3(BJ)": 3.2, "ωB97M-V in C-PCM": -2.3}, "energy_without_thermal_terms_by_ωB97M-V_kJ_per_mol": -83.8, "centre": "Zn2", "centre's_charge": 1.46, "centre's_neighbours": [{"atoms": "Zn2–Te5", "group": "TeH, which leaves", "length_ang": 2.659, "bond_order": 0.38, "charge": -0.66}, {"atoms": "Zn2–O1", "group": "OH₂", "length_ang": 2.131, "bond_order": 0.1, "charge": -0.83, "hydrogen_bonds_accepted": 0, "angle_from_the_leaving_atom": 107}, {"atoms": "Zn2–O3", "group": "OH₂", "length_ang": 2.18, "bond_order": 0.09, "charge": -0.82, "hydrogen_bonds_accepted": 0, "angle_from_the_leaving_atom": 95}, {"atoms": "Zn2–O4", "group": "OH₂", "length_ang": 2.172, "bond_order": 0.09, "charge": -0.8, "hydrogen_bonds_accepted": 0, "angle_from_the_leaving_atom": 169}, {"atoms": "Zn2–O10", "group": "OH(P)", "length_ang": 2.53, "bond_order": 0.04, "charge": -0.9, "hydrogen_bonds_accepted": 0, "angle_from_the_leaving_atom": 96}, {"atoms": "Zn2–O12", "group": "OH₂", "length_ang": 2.186, "bond_order": 0.1, "charge": -0.8, "hydrogen_bonds_accepted": 1, "angle_from_the_leaving_atom": 97}]}], "net_reaction": {"about": "That bond's reaction with the neutral reagent, between separate molecules in the continuum with no explicit water, each at 1 mol/L but for water, which is pure. The form of O=P(O)(O)[O][Zn]([OH])(<-[OH2])<-[OH2] that is used has O(P) and OH₂(Zn) in place of the named form's OH(P) and OH(Zn), since none was found that is clearly lower by ωB97M-V. Against eight measured equilibria, ωB97M-V's net reactions are 28 kJ/mol (109%) too favourable for the four in which HF replaces a borate's OH, and 6 (47%) off on average for the rest.", "smiles": "O=P(O)(O)O + [OH][Zn](<-[OH2])(<-[OH2])[TeH] >> O=P(O)(O)[O][Zn]([OH])(<-[OH2])<-[OH2] + [TeH2]", "free_energy_at_25_C_kJ_per_mol": {"ωB97M-V": -1.7, "PBE0-D3(BJ)": 2.4, "r²SCAN-D4": -2.6, "LC-ωPBE-D3(BJ)": -4.1, "CCSD(T)": -0.4, "ωB97M-V in C-PCM": 21.0}, "energy_without_thermal_terms_by_ωB97M-V_kJ_per_mol": -11.7}, "other_saddles_or_held_points": {"about": "These are the structures' own B3LYP-D4 energies, with no thermal terms, above the reactants' complex. None is on the paths above.", "list": [{"between": ["the products' complex", "an intermediate with the bond whole, and a new group other than water on the metal"], "is_a_saddle": true, "energy_kJ_per_mol": 69.2, "changing_bonds_ang": ["Zn–Te 3.70"]}]}, "starts_in_the_search": 10305, "series": ["Zn(OH)(H₂O)₂ bound to a chalcogen, in which what changes is the group that leaves", "Zn(OH)(H₂O)₂–TeH with each etchant"], "structures_ang": {"the separate cluster": ["O 1.523 -1.082 1.317", "Zn -0.017 -0.380 0.433", "O 0.580 -0.752 -1.582", "O 0.370 1.694 0.100", "Te -2.547 -0.658 0.869", "H 1.304 -1.358 2.218", "H -0.081 -0.477 -2.239", "H 0.741 -1.693 -1.764", "H 1.275 1.964 0.331", "H -0.212 2.276 0.617", "H -2.938 0.465 -0.301"], "the reactants' complex": ["O 1.430 0.808 2.793", "Zn -0.389 -0.100 2.563", "O -1.181 1.414 1.415", "O 0.044 -1.505 1.144", "Te -1.709 -0.938 4.596", "O 2.324 1.735 -2.071", "P 1.621 1.185 -0.738", "O 0.184 1.633 -0.840", "O 1.720 -0.408 -0.829", "O 2.385 1.591 0.488", "O 0.514 -1.486 -2.877", "O -2.170 -1.849 -0.282", "O -1.589 0.073 -2.140", "H 1.842 1.106 1.921", "H -0.702 1.523 0.540", "H -2.119 1.284 1.202", "H 0.707 -1.187 0.490", "H -0.777 -1.705 0.605", "H -1.891 0.606 5.198", "H 2.091 0.256 3.239", "H 3.278 1.549 -2.121", "H 1.296 -0.824 -1.652", "H 0.910 -1.243 -3.728", "H -0.323 -0.964 -2.816", "H -2.231 -2.696 -0.749", "H -2.053 -1.169 -0.990", "H -2.224 0.584 -2.663", "H -0.987 0.728 -1.698"], "saddle 1": ["O 1.093 2.042 -0.698", "Zn 0.651 0.158 -1.440", "O 2.776 -0.165 -1.467", "O 0.507 -1.328 -0.012", "Te -0.515 -0.209 -3.707", "O -2.224 -0.913 0.748", "P -1.973 0.656 0.961", "O -1.245 0.804 2.264", "O -3.443 1.311 1.060", "O -1.363 1.243 -0.281", "O -3.192 -1.515 -1.624", "O 1.225 -0.227 2.340", "O 3.076 1.157 0.926", "H 1.797 1.960 -0.008", "H 3.128 0.187 -0.616", "H 3.023 -1.103 -1.492", "H 0.887 -1.032 0.859", "H -0.432 -1.509 0.193", "H 0.363 -1.589 -4.031", "H 0.235 2.171 -0.238", "H -2.632 -1.148 -0.144", "H -3.932 1.062 1.862", "H -3.287 -2.473 -1.753", "H -2.487 -1.246 -2.256", "H 1.346 -0.759 3.141", "H 0.318 0.187 2.407", "H 3.785 1.597 1.419", "H 2.516 0.682 1.587"], "intermediate 1": ["O -0.135 2.348 -0.312", "Zn 1.017 1.128 0.895", "O -0.053 1.415 2.623", "O -1.778 0.839 -1.786", "Te 3.549 1.577 0.841", "O -0.807 -2.337 1.796", "P -0.735 -1.555 0.528", "O -2.010 -0.602 0.457", "O -0.846 -2.559 -0.698", "O 0.518 -0.706 0.311", "O -0.192 -0.852 3.969", "O -0.406 -1.188 -2.962", "O 2.075 -0.869 -1.958", "H -2.035 -0.030 -0.360", "H -0.970 1.688 2.459", "H -0.108 0.575 3.176", "H -2.525 1.201 -2.287", "H -1.335 0.170 -2.367", "H 3.367 3.168 1.307", "H -0.394 -1.472 3.220", "H -0.502 -1.570 -3.848", "H -0.720 -2.129 -1.593", "H -0.739 1.847 -0.927", "H 0.682 -1.117 4.295", "H 0.405 2.926 -0.874", "H 0.563 -1.027 -2.818", "H 1.599 -0.864 -1.095", "H 2.514 -0.004 -1.993"], "saddle 2": ["O 1.968 -1.669 1.371", "Zn 1.046 -1.021 -0.316", "O 2.036 0.689 -0.728", "O 1.405 -2.493 -1.653", "Te -0.604 -0.273 -3.384", "O -2.956 0.355 0.875", "P -1.398 0.566 0.714", "O -0.772 -0.772 0.329", "O -1.203 1.581 -0.500", "O -0.862 1.210 1.958", "O 0.867 -0.373 3.379", "O -3.948 -0.240 -1.502", "O 1.617 2.287 1.326", "H 2.930 -1.543 1.399", "H 1.903 1.363 0.011", "H 1.667 1.087 -1.535", "H 2.343 -2.694 -1.815", "H 1.042 -2.141 -2.502", "H 0.377 0.870 -4.103", "H 1.590 -1.201 2.181", "H -3.398 0.085 0.010", "H -1.080 1.129 -1.382", "H 0.365 -0.962 3.964", "H 0.189 0.190 2.929", "H -3.199 -0.086 -2.109", "H -4.172 -1.177 -1.623", "H 0.714 2.007 1.611", "H 1.534 3.225 1.095"], "the products' complex": ["O 0.905 -0.989 1.856", "Zn 0.702 -0.865 -0.274", "O 1.013 1.232 -0.310", "O 0.498 -0.861 -2.397", "Te -1.370 2.096 -2.982", "O -3.523 -0.625 1.245", "P -2.120 0.071 0.915", "O -1.350 -0.765 -0.081", "O -2.520 1.462 0.253", "O -1.457 0.302 2.245", "O 0.678 -3.020 -0.356", "O 2.848 -1.068 -0.408", "O 0.301 2.400 2.030", "H 1.660 -0.482 2.193", "H 0.797 1.695 0.544", "H 0.396 1.606 -0.974", "H 1.349 -0.853 -2.866", "H 0.040 -0.029 -2.678", "H -0.290 3.354 -2.782", "H 0.098 -0.534 2.207", "H -4.068 -0.825 0.465", "H -2.133 1.641 -0.651", "H -0.022 -3.370 -0.931", "H 0.515 -3.422 0.512", "H 3.147 -1.859 -0.886", "H 3.279 -0.320 -0.853", "H 0.985 2.329 2.713", "H -0.359 1.700 2.249"], "saddle 3": ["O 2.307 -1.662 1.087", "Zn 0.823 -0.631 -0.042", "O 2.291 0.660 -1.008", "O 0.976 0.866 1.524", "Te 0.338 -2.107 -2.200", "O -3.026 0.945 -1.755", "P -2.351 1.278 -0.466", "O -2.629 0.469 0.769", "O -2.676 2.805 -0.043", "O -0.750 1.252 -0.659", "O 0.830 -1.850 3.345", "O -0.829 -1.367 1.185", "O 0.490 1.404 -2.997", "H 2.509 -2.530 0.703", "H 1.858 1.084 -1.781", "H 2.571 1.391 -0.432", "H 0.304 1.533 1.300", "H 0.735 0.539 2.406", "H -1.291 -2.240 -1.873", "H 1.915 -1.846 1.981", "H 0.356 1.976 -3.769", "H -2.688 3.419 -0.796", "H 0.696 -2.699 3.792", "H 0.058 -1.741 2.746", "H -1.573 -0.693 1.086", "H -1.164 -2.183 0.778", "H -0.424 1.445 -1.580", "H 0.343 0.484 -3.300"]}, "run_times": ["search by a learned potential (OrbMol-v2) plus a model of solvation (28 atoms): 1,167 s on 32 vCPUs (AMD EPYC).", "convergence of saddles, with the descents to their ends, by B3LYP-D4 in C-PCM water, in PySCF, 6 runs (28 atoms): 554 to 1,454 s each on 16 vCPUs (AMD EPYC, Intel Xeon).", "relaxation of the lowest candidates by B3LYP-D4 in C-PCM water, in PySCF, 4 runs (28 atoms): 398 to 785 s each on 16 vCPUs (AMD EPYC, Intel Xeon).", "search by a learned potential (OrbMol-v2) plus a model of solvation, 8 runs (11 to 28 atoms): 66 to 1,369 s each on 16 vCPUs (AMD EPYC, Intel Xeon).", "vibrations by B3LYP-D4 in C-PCM water, in PySCF, 7 runs (28 atoms): 680 to 1,574 s each on 32 vCPUs (AMD EPYC, Intel Xeon).", "def2-TZVPD single points in PySCF, in four functionals in SMD water, and in ωB97M-V also in C-PCM and a vacuum, 10 runs (28 atoms): 785 to 3,384 s each on 8 vCPUs (AMD EPYC, Intel Xeon).", "relaxation of the lowest candidates by B3LYP-D4 in C-PCM water, in PySCF, 5 runs (3 to 17 atoms): 14 to 276 s each on 4 vCPUs (AMD EPYC, Intel Xeon).", "vibrations by B3LYP-D4 in C-PCM water, in PySCF, 3 runs (3 to 11 atoms): 7 to 234 s each on 4 vCPUs (AMD EPYC, Intel Xeon).", "vibrations by B3LYP-D4 in C-PCM water, in PySCF, 3 runs (16 to 17 atoms): 212 to 218 s each on 16 vCPUs (AMD EPYC).", "def2-TZVPD single points in PySCF, in four functionals in SMD water, and in ωB97M-V also in C-PCM and a vacuum, 6 runs (3 to 17 atoms): 14 to 398 s each on 4 vCPUs (AMD EPYC, Intel Xeon).", "search by a learned potential (OrbMol-v2) plus a model of solvation, 2 runs (3 to 8 atoms): 13 to 161 s each on 4 vCPUs (AMD EPYC).", "relaxation of the lowest candidates by B3LYP-D4 in C-PCM water, in PySCF, 5 runs (16 atoms): 119 to 632 s each on 8 vCPUs (AMD EPYC, Intel Xeon)."]}